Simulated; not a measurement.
{"formula": "Sr5Bi2OS", "space_group": "P4/mmm", "property": "Seebeck coefficient against doping and temperature", "of": {"carriers": "holes"}, "method": {"name": "Boltzmann equation at a constant relaxation time, on r²SCAN's bands with spin–orbit coupling and without rVV10", "program": "The DFT code and BoltzTraP2 26.3.1", "known_error": "In our tests on 18 doped crystals with gaps under 1 eV in r²SCAN, it missed 76 measured coefficients by 24 μV/K in the median, and nine in ten by under 100. Our checks add no k-points between the lines that a note describes, so a value can occasionally be off by several times what they show, above all where many bands cross near an edge, as in a supercell."}, "notes": ["Each mass is that of one parabolic band with as many holes and the same conductivity or Seebeck coefficient. Those are of the holes alone, and count the undoped crystal's own among them.", "While one sign of carrier conducts, the coefficient depends on how the relaxation time changes with energy, and not on its length. The second set of values has scattering in proportion to the density of states, which in doped crystals missed measurements by more, nearly always falling short, and sometimes had the wrong sign.", "The highest power factor is sought among the dopings of 10¹⁷ to 10²¹ per cm³ that give the coefficient the carriers' own sign, and leave the Fermi level within 0.5 eV of the gap.", "Doping only moves the Fermi level in the static crystal's bands, which is crude at 10²¹ per cm³. Phonon drag and polarons are left out, and whether the crystal can be so doped or so heated isn't calculated.", "The remaining notes are on the crystal's structure and ground state.", "Without spin–orbit coupling, the gap in r²SCAN+rVV10 of a compound of Pb, Bi or Po can be far wider than the real one, as it is in PbTe and Bi₂Te₃.", "With spin–orbit coupling a gap in r²SCAN+rVV10 is usually too narrow, so it needn't be nearer the real one than the gap without."], "caution": "Some of these results are doubtful; see the notes after them.", "structure": {"cell": {"a": 4.886, "c": 11.716}, "sites": [["Sr", "1a", 0, 0, 0], ["Sr", "2e", 0, 0.5, 0.5], ["Sr", "2h", 0.5, 0.5, 0.2458], ["Bi", "2g", 0, 0, 0.2895], ["O", "1d", 0.5, 0.5, 0.5], ["S", "1c", 0.5, 0.5, 0]], "relaxed_in": "r²SCAN+rVV10", "starting_structure": "a calculated one from the Alexandria database"}, "values": {"net_doping_per_cm3": [1e+18, 1e+19, 1e+20, 1e+21], "seebeck_coefficient_microvolt_per_K": {"300 K": [331, 155, 35, null], "600 K": [424, 232, 73, null], "900 K": [404, 281, 111, null]}, "seebeck_coefficient_with_scattering_by_density_of_states_microvolt_per_K": {"300 K": [267, 98, 12, null], "600 K": [363, 176, 30, null], "900 K": [373, 223, 53, null]}, "seebeck_coefficient_by_axis_microvolt_per_K": {"a": {"300 K": [332, 156, 34, null], "600 K": [425, 233, 72, null], "900 K": [414, 281, 109, null]}, "c": {"300 K": [294, 108, 40, null], "600 K": [378, 190, 144, null], "900 K": [87, 303, 232, null]}}, "conductivity_over_relaxation_time_1e18_per_ohm_m_s": {"300 K": [0.15, 1.4, 9.2, null], "600 K": [0.12, 1.2, 8.5, null], "900 K": [0.12, 0.99, 7.6, null]}, "conductivity_over_relaxation_time_by_axis_1e18_per_ohm_m_s": {"a": {"300 K": [0.21, 2.0, 14, null], "600 K": [0.18, 1.7, 13, null], "900 K": [0.17, 1.4, 11, null]}, "c": {"300 K": [0.015, 0.11, 0.28, null], "600 K": [0.0086, 0.073, 0.37, null], "900 K": [0.01, 0.061, 0.52, null]}}, "undoped_seebeck_coefficient_microvolt_per_K": {"300 K": 250, "600 K": 130, "900 K": 82}, "undoped_seebeck_coefficient_with_scattering_by_density_of_states_microvolt_per_K": {"300 K": 376, "600 K": 231, "900 K": 200}, "undoped_seebeck_coefficient_by_axis_microvolt_per_K": {"a": {"300 K": 294, "600 K": 181, "900 K": 132}, "c": {"300 K": -463, "600 K": -554, "900 K": -492}}, "undoped_conductivity_over_relaxation_time_1e18_per_ohm_m_s": {"300 K": 1e-06, "600 K": 0.0029, "900 K": 0.054}, "undoped_conductivity_over_relaxation_time_by_axis_1e18_per_ohm_m_s": {"a": {"300 K": 1.5e-06, "600 K": 0.0041, "900 K": 0.074}, "c": {"300 K": 1.8e-07, "600 K": 0.0006, "900 K": 0.013}}, "undoped_carriers_of_each_sign_per_cm3": {"300 K": 4100000000000.0, "600 K": 1.4e+16, "900 K": 3.2e+17}, "fermi_level_below_the_valence_band_top_eV": {"300 K": [-0.03, 0.05, 0.22, null], "600 K": [-0.13, 0.0, 0.21, null], "900 K": [-0.24, -0.06, 0.18, null]}, "conductivity_mass_in_electron_masses": {"300 K": [0.19, 0.21, 0.31, null], "600 K": [0.23, 0.24, 0.33, null], "900 K": [0.28, 0.29, 0.37, null]}, "seebeck_mass_in_electron_masses": {"300 K": [0.28, 0.3, 0.25, null], "600 K": [0.29, 0.29, 0.27, null], "900 K": [0.29, 0.29, 0.29, null]}, "highest_power_factor_over_relaxation_time_1e10_W_per_m_K2_s": {"300 K": 3.3, "600 K": 7.2, "900 K": 11}, "doping_at_that_power_factor_per_cm3": {"300 K": 1e+19, "600 K": 3e+19, "900 K": 4e+19}, "seebeck_coefficient_at_that_power_factor_microvolt_per_K": {"300 K": 133, "600 K": 162, "900 K": 167}, "gap_of_these_bands_eV": 0.71}, "ground_state": {"method": "r²SCAN+rVV10", "program": "dft", "energy_above_hull_meV_per_atom": 76, "magnetic_order": "none"}, "notes_on_the_results": {"notes": ["The undoped crystal's own electrons and holes change the coefficient by 10 μV/K or more up to 10¹⁸ per cm³ at 900 K, and the second set's often at heavier doping and lower temperature too. Those values hang on the gap, and on giving electrons and holes the same relaxation time. r²SCAN usually makes a gap too narrow. HSE06 gives these bands a gap of 0.90 eV.", "The bands have a gap of 0.71 eV, against a gap of 1.24 eV without spin–orbit coupling.", "Within 0.3 eV of their top, the valence bands have maxima at Γ (one valley).", "The sums count the calculated bands' states within 1.2 eV of the band edges, with BoltzTraP2's limit on the Fermi function's argument (fd._FD_XMAX) set to 60. For the second set, our script finds the mean squared velocity at each energy in bins of 0.005 meV, on up to eight randomly shifted k-meshes.", "BoltzTraP2 interpolated the bands from 258 k-points that symmetry leaves distinct, and misses further points near the edges by about 1 meV. The crystal's lattice planes lie up to 11.7 Å apart, so each k-point near a band edge was put on a line of 16 across the zone, at right angles to those planes. As a check, the sums were repeated with lines of half as many, and with a Fourier series that is smoother from one line to the next, each time with other random shifts. That changes the given tables of Seebeck coefficients and conductivities by 2% or less, with a coefficient's size taken as at least 86 μV/K and at most 500.", "The undoped values hang on the gap, and the coefficient above all on the assumption that electrons and holes have the same relaxation time. At 300 and 600 K they hold only for a perfect crystal, since a real one's defects can outnumber so few carriers.", "A null Seebeck coefficient at one doping is where the Fermi level would lie over 0.5 eV beyond the gap, which wasn't calculated.", "The values without an axis are for grains of all orientations side by side. It can conduct under 5% as well along c as it does at best, so the coefficient there is of little use, and a few carriers of the other sign can set it."]}, "run_times": {"this_property": ["r²SCAN single point, 2 runs (9 atoms): 7 s (32 k-points) and 11 s (128 k-points) on 4 vCPUs (AMD EPYC).", "r²SCAN single point with band energies, 2 runs (9 atoms, 32 k-points): 8 s (bands at 7 k-points) and 16 s (bands at 46 k-points) on 4 vCPUs (AMD EPYC).", "r²SCAN+SOC single point with band energies, 4 runs (9 atoms, 32 k-points): from 12 s (bands at 28 k-points) to 21 s (bands at 32 k-points) on 16 vCPUs (Intel Xeon), summing to 74 s.", "r²SCAN+SOC single point with band energies (9 atoms, 32 k-points, bands at 164 k-points): 71 s on 16 vCPUs (Intel Xeon).", "BoltzTraP2, band interpolation and Boltzmann transport, 3 runs (9 atoms, 8 bands): from 9 s (258 irreducible k-points) to 14 s (166 irreducible k-points) on 4 vCPUs (Intel Xeon), summing to 33 s.", "BoltzTraP2, band interpolation and search for valleys (9 atoms, 8 bands, 100 irreducible k-points): 5 s on 4 vCPUs (Intel Xeon).", "Together these used 44 vCPU-minutes."]}}